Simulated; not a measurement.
{"formula": "WAlB", "space_group": "Cmcm", "property": "phonon spectrum", "method": {"name": "harmonic phonons by finite displacements in r²SCAN", "program": "The DFT code for the forces and phonopy 4.13 for the interpolation, with our own scripts for the force constants and sums", "known_error": "In our tests on crystals that r²SCAN makes metals without moments, the entropy at 298 K was typically 2% from the measured one and at worst 13% too low (13 crystals), the highest optical frequency at Γ, without any longitudinal shift, typically 4% and at worst 14% (14), and the zone's boundary wasn't tested."}, "notes": ["The force constants are from frozen waves at 21 distinct wavevectors, on a superlattice that is at least 12 Å across.", "The electrons are smeared by 0.15 eV, which weakens any anomaly that comes from the Fermi surface.", "The sums over the modes are given whether or not the crystal survives to each temperature, and leave out anharmonicity, thermal expansion and the electrons' part.", "The k-points can move a metal's low modes far: in our tests a denser mesh raised one by half in one metal, and made a large imaginary one real in another.", "An instability that the Fermi surface causes between the calculated wavevectors could be missed, as could a weak one to a uniform strain.", "The Debye temperature is that of a Debye spectrum with the same mean frequency, and can lie far from the usual one, which rests on the sound waves.", "The dispersion's lines are in the reciprocal axes of the conventional cell, and run from Γ up to the wave that doubles the primitive cell. A point with * is interpolated, which is least sure for the lowest branches, and can make a real mode imaginary.", "Wavevectors q are in the reciprocal axes of the conventional cell. After ≡ comes the shortest equivalent one.", "The values leave out spin–orbit coupling."], "structure": {"cell": {"a": 3.203, "b": 13.916, "c": 3.105}, "sites": [["W", "4c", 0, 0.0902, 0.25], ["Al", "4c", 0, 0.3001, 0.25], ["B", "4c", 0, 0.4655, 0.25]], "relaxed_in": "r²SCAN", "starting_structure": "a calculated one from the Materials Project"}, "values": {"has_imaginary_modes": false, "highest_frequency_cm-1": 778, "optical_frequencies_at_gamma_cm-1": [133, 152, 194, 235, 241, 301, 360, 376, 418, 444, 479, 487, 575, 648, 749], "frequencies_at_zone_boundary_cm-1": {"q = (1, 0, 0) ≡ (0, 1, 0)": [89, 91, 95, 105, 115, 170, 237, 244, 319, 360, 376, 411, 444, 485, 492, 583, 645, 751], "q = (1/2, 1/2, 0)": [130, 140, 172, 175, 182, 184, 264, 273, 301, 301, 416, 428, 433, 504, 602, 605, 632, 747], "q = (0, 0, 1/2)": [136, 136, 139, 139, 192, 192, 269, 269, 310, 310, 408, 408, 510, 510, 524, 524, 734, 734], "q = (1, 0, 1/2) ≡ (0, 1, 1/2)": [138, 138, 140, 140, 178, 178, 269, 269, 310, 310, 426, 426, 513, 513, 519, 519, 736, 736], "q = (1/2, 1/2, 1/2)": [155, 155, 176, 176, 194, 194, 234, 234, 358, 358, 410, 410, 527, 527, 564, 564, 715, 715]}, "dispersion_cm-1": {"(ζ, 0, 0)": {"ζ = 0": [0, 0, 0, 133, 152, 194, 235, 241, 301, 360, 377, 418, 444, 479, 487, 575, 648, 749], "ζ = 1/4*": [100, 105, 140, 158, 164, 177, 254, 267, 280, 346, 399, 424, 437, 516, 565, 577, 631, 744], "ζ = 1/2": [129, 140, 173, 175, 183, 183, 261, 276, 301, 301, 416, 428, 433, 504, 602, 605, 632, 747], "ζ = 3/4*": [84, 119, 132, 146, 165, 189, 256, 260, 290, 345, 412, 417, 438, 512, 571, 577, 627, 744], "ζ = 1": [89, 91, 95, 105, 115, 170, 237, 244, 319, 360, 376, 411, 444, 485, 492, 583, 645, 751]}, "(0, ζ, 0)": {"ζ = 0": [0, 0, 0, 133, 152, 194, 235, 241, 301, 360, 377, 418, 444, 479, 487, 575, 648, 749], "ζ = 1/4*": [26, 27, 36, 130, 149, 192, 235, 241, 304, 360, 376, 417, 444, 480, 488, 577, 648, 749], "ζ = 1/2": [50, 52, 68, 122, 139, 184, 236, 243, 312, 360, 376, 414, 444, 482, 490, 580, 647, 750], "ζ = 3/4*": [73, 76, 94, 110, 126, 175, 237, 244, 317, 360, 376, 412, 444, 484, 491, 582, 646, 751], "ζ = 1": [89, 91, 95, 105, 115, 170, 237, 244, 319, 360, 376, 411, 444, 485, 492, 583, 645, 751]}, "(0, 0, ζ)": {"ζ = 0": [0, 0, 0, 133, 152, 194, 235, 241, 301, 360, 377, 418, 444, 479, 487, 575, 648, 749], "ζ = 1/8*": [54, 58, 81, 136, 157, 184, 246, 246, 295, 368, 372, 417, 475, 484, 486, 557, 637, 759], "ζ = 1/4": [101, 105, 139, 141, 165, 166, 261, 262, 285, 358, 380, 420, 489, 497, 528, 535, 623, 773], "ζ = 3/8*": [126, 129, 140, 148, 179, 183, 267, 276, 283, 336, 393, 419, 499, 509, 516, 542, 670, 769], "ζ = 1/2": [136, 136, 139, 139, 192, 192, 269, 269, 310, 310, 408, 408, 510, 510, 524, 524, 734, 734]}}, "density_of_states": {"bin_width_cm-1": 40, "percent_of_modes": [0, 1, 4, 12, 16, 4, 7, 4, 5, 4, 9, 2, 9, 6, 5, 4, 1, 1, 4, 1]}, "mean_frequency_cm-1": 357, "mean_frequency_by_element_cm-1": {"W": 166, "Al": 328, "B": 576}, "debye_temperature_of_the_mean_frequency_K": 684, "widest_gap_cm-1": 34, "branch_groups": [{"branches": 6, "range_cm-1": [0, 196], "kinetic_energy_percent": {"W": 92}}, {"branches": 12, "range_cm-1": [230, 778], "kinetic_energy_percent": {"B": 49, "Al": 47}}], "zero_point_energy_meV_per_atom": 66.3, "vibrational_free_energy_meV_per_atom": {"50 K": 66, "100 K": 65, "200 K": 57, "298 K": 41, "600 K": -43, "1000 K": -210}, "vibrational_entropy_J_per_K_mol_atoms": {"50 K": 0.8, "100 K": 4.1, "200 K": 11.9, "298 K": 18.8, "600 K": 33.8, "1000 K": 45.9}, "isochoric_heat_capacity_J_per_K_mol_atoms": {"50 K": 2.3, "100 K": 7.6, "200 K": 15.1, "298 K": 19.1, "600 K": 23.2, "1000 K": 24.3}, "isochoric_specific_heat_at_298_K_J_per_g_K": 0.259, "mean_on_site_force_constant_N_per_m": {"W": 332, "Al": 183, "B": 219}, "rms_displacement_along_one_axis_at_298_K_Å": {"W": 0.045, "Al": 0.064, "B": 0.063}, "rms_displacement_along_one_axis_at_0_K_Å": {"W": 0.025, "Al": 0.046, "B": 0.054}, "rms_displacement_by_axis_at_298_K_Å": {"W": {"a": 0.045, "b": 0.047, "c": 0.044}, "Al": {"a": 0.066, "b": 0.059, "c": 0.067}, "B": {"a": 0.064, "b": 0.066, "c": 0.059}}}, "ground_state": {"method": "r²SCAN", "program": "dft", "energy_above_hull_meV_per_atom": 0, "magnetic_order": "none"}, "notes_on_the_results": {"notes": ["The zone's boundary is listed only where a wave doubles the cell. The softest mode there has 94% of its kinetic energy on W, and moves the atoms mostly along c."]}, "run_times": {"this_property": ["r²SCAN single point (6 atoms, 1,280 k-points): 14 s on 4 vCPUs (AMD EPYC).", "r²SCAN single point, 100 runs: from 11 s (6 atoms, 1,280 k-points) to 79 s (24 atoms, 320 k-points) on 16 vCPUs (AMD EPYC), summing to 74 min.", "phonopy, phonon spectrum and thermal properties from given force constants (6 atoms): 2 s on 4 vCPUs (AMD EPYC).", "phonopy, phonon density of states from given force constants (6 atoms): 2 s on 4 vCPUs (AMD EPYC).", "phonopy, phonon dispersion from given force constants (6 atoms): 2 s on 4 vCPUs (AMD EPYC).", "Together these used 20 vCPU-hours."]}}